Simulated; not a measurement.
{"material": "amorphous SiO₂/largely crystalline HfO₂ with an oxide layer of 75% Dy and 25% Ti", "family": "dipole layers between amorphous silica and largely crystalline hafnia", "design": {"dopant": "Dy", "codopant": "Ti", "share": 25}, "added_cations_1e14_per_cm2": {"Dy": 5.44, "Ti": 1.81}, "method": "Learned potentials made this structure. NEP89 quenched the two films, and PET-MAD relaxed them, and then, with every mass set to 25 u, melted the middle of the stack at 5000 K, held it at 3200 K for 4.5 ps, cooled it to 1400 K in 9 ps and then to 100 K, and relaxed it. r²SCAN in our DFT code at 500 eV (PAW, Γ point, dipole correction) then relaxed it for up to 12 steps, towards 0.12 eV/Å. Atoms tagged 0 stayed where the potentials put them, and those tagged 2 moved as one body. The undoped stacks' and crystalline oxides' values were calculated beforehand in our DFT code, with the same PAW files. A threshold shift is the vacuum step of a blank, which is the same stack with a layer of HfO₂, less this stack's. The learned potential is poor for open 4f shells, so it melted Y in place of Dy, and only the DFT relaxation tells the two apart. There Dy is trivalent, with its 4f electrons held in the core, so their levels are left out of the gap.", "check_against_measurements": {"summary": "This method missed its check against measured shifts twice. At first, against the stack with no layer, only three of La, Al, Y, Mg and Sc had the right sign, where four were asked. The blank was brought in after that, and Ti, Ta, Sr and three lanthanides were tried, the last with Y standing in for them in the melt. Differences between layers were then 0.32 V off (root mean square), where 0.25 was allowed and predicting no change gives 0.44. Against the blank, ten of the 11 shifts were too negative, and two of the three measured as positive weren't reproduced. The most negative shift was about twice the largest reported for it, and for the four new elements with negative measured shifts, differences were no better than predicting none. So the check supports a large change's direction, and not its size. Most measured doses are unknown, and two values are inferred from abstracts. The other elements, and the gap, thickness and energy, are unchecked.", "properties": {"threshold shift": {"bar": "missed, with differences between layers 0.32 V off, where 0.25 was allowed and predicting no change gives 0.44, and two of three measured positive shifts not reproduced", "least_change_taken_as_resolved": "0.75 V"}}}, "limits": "There is no silicon channel, gate metal or fixed charge, and the layer was put at the interface by hand. The potentials have no explicit long-range electrostatics. PET-MAD's energies favour large dipoles more than r²SCAN's do, so it probably exaggerates differences between layers. The slab's free faces can set its gap. The melt's height is fixed by an assumed volume for each oxide, which the added thickness mostly repeats.", "caution": "Some of these results are doubtful; see the notes after them.", "zero_of_the_shifts": "The blank only adds HfO₂ to HfO₂, which should shift nothing, yet its vacuum step lies 0.26 ± 0.05 V from that of the stack with no layer, for an unknown cause. So the zero of these shifts is unsure by about that much, and those from the blank were mostly more negative than the measured ones. This layer's mean shift is negative from the blank and positive from the stack with no layer, so the calculation doesn't show which way it moves a threshold.", "cells": 127, "threshold_shift_V": {"mean": -0.188, "standard_error": 0.069}, "added_thickness_angstrom": {"mean": 2.526, "standard_error": 0.024}, "slab_gap_r2SCAN_plus_HSE06_opening_eV": {"mean": 4.654, "standard_error": 0.048}, "energy_per_cation_from_crystalline_oxide_eV": {"mean": -0.018, "standard_error": 0.029}, "single_cells_shifts_V": [1.05, -0.79, -0.19, -0.63, -0.66, 0.57, -0.27, -0.63, -0.45, -0.39, -0.44, -0.15, -1.42, -0.55, 0.38, 0.48, -1.85, -1.26, 0.02, -0.12, 0.09, 0.98, 0.05, -0.9, 0.31, -0.7, 0.59, 0.01, -0.01, -0.2, 0.69, -1.52, 0.0, -0.7, 1.75, -0.78, 0.09, -0.33, 1.24, -0.13, 1.03, 2.09, -0.26, -1.24, 0.56, 0.9, 0.59, -0.74, -0.33, -0.22, 0.25, -0.13, -0.8, 0.84, 0.94, -0.43, -0.76, 0.5, 0.2, 0.54, 0.26, 0.1, -1.5, -0.59, 0.08, -1.3, 0.28, -1.64, -1.03, -0.81, 2.06, 0.34, -0.06, -1.24, 0.02, -0.03, -0.65, -0.81, 0.03, 0.12, -0.02, -0.11, -1.76, -0.67, -0.64, 0.4, -0.47, -0.81, -1.55, 0.46, -0.61, -0.16, 0.96, 0.0, -0.85, -0.49, 0.9, -0.1, -0.02, 0.29, -0.53, -0.58, -0.46, -0.88, -0.32, -0.13, 0.61, 0.38, -1.5, -0.02, -0.71, 0.43, -1.17, 0.45, 0.6, 0.06, 0.17, 0.77, -0.84, 0.24, 0.0, -0.18, -0.73, -2.08, -1.54, 0.58, -1.6], "report": "Means over 127 cells, each ± its standard error. Learned potentials melted, quenched and relaxed them, and r²SCAN relaxed their middles further.\nLeft out: 1 because the gap was under 0.2 eV.\nThreshold shift from the blank: −0.19 ± 0.07 V. Single cells scatter by 0.78 V, with quartiles of −0.70, −0.13 and +0.30 V.\nThat is a dipole of −0.07 ± 0.03 D for each added cation, counted positive where the hafnia's side is positive.\nFrom the stack with no layer, the shift would be +0.08 ± 0.07 V. The check against measurements didn't settle which zero is better. The two zeros give opposite signs here.\nFormal ionic charges on the same atoms, with no electronic screening, would give −0.07 ± 0.31 V from the blank.\nIn 4 of the cells, HSE06 at fixed atoms moves the shift by +0.01 ± 0.01 V. That isn't included.\nMeasured with Dy alone, in other stacks: about −0.25 V from a 1 nm cap, of which an unknown share reached the interface (Van Elshocht et al., Journal of Vacuum Science and Technology B 27, 209, 2009).\nMeasured with Ti alone, in other stacks: about +0.25 V for 1 nm of its oxide (Maeng et al., Applied Physics Letters 96, 082905, 2010).\nDy: effective coordination number 5.3, with Dy–O bonds of 2.26 Å. Of its oxygens, 42% also bind Si and 57% Hf. Its depths have a standard deviation of 1.9 Å.\nTi: effective coordination number 4.3, with Ti–O bonds of 1.87 Å. Of its oxygens, 31% also bind Si and 52% Hf. Its depths have a standard deviation of 1.8 Å.\nAgainst the stack with no layer, Si–O–Si bridges change by −2.4 ± 0.2 a cell, and oxygens on just one Si by +4.9 ± 0.4. Against the blank, whose HfO₂ itself opens about two bridges, they change by −0.3 ± 0.2 and +0.8 ± 0.4.\nThickness added to the stack with no layer: +2.53 ± 0.02 Å. The melt was held 2.62 Å taller, by an assumed 36.1 Å³ for each added cation with its oxygen, so this thickness mostly repeats an input.\nGap of the whole slab: 4.65 ± 0.05 eV, against 5.09 in the blank. It is r²SCAN's mean of 3.32 eV, plus the 1.34 eV that HSE06 adds in 4 of the cells.\nIn r²SCAN the highest filled state lies 95% on O, with 27% in the two unmelted outer layers. In r²SCAN the lowest empty state lies 71% on Ti, 22% on O, with 2% in the two unmelted outer layers. A state's shares are as our DFT code divides it among the atoms, and another division would give other shares.\nEnergy to take in a cation from Dy₂O₃ (space group 206, relaxed in r²SCAN in VASP) and TiO₂ (space group 136, relaxed in r²SCAN in VASP): −0.02 ± 0.03 eV. It includes what the fast quench leaves in the glass.\nThe learned potential is poor for open 4f shells, so it melted Y in place of Dy, and only the DFT relaxation tells the two apart. There Dy is trivalent, with its 4f electrons held in the core, so their levels are left out of the gap.\nr²SCAN's root mean square force on the melted atoms was 0.17 eV/Å before it relaxed them. The largest force left in a cell has a median of 0.10 eV/Å, and is at most 1.29.", "notes_on_the_results": {"known_limit": "Where our DFT code holds a lanthanide's 4f shell in the core, it uses pslibrary's PAW files with an added f projector. That projector was set by agreement with VASP, so a repeat in VASP isn't wholly independent. "}, "run_times": ["melt and quench of 2 cells with the learned potential PET-MAD, 64 runs (165 atoms): 1,990 to 5,839 s each on 4 vCPUs (AMD EPYC, Intel Xeon).", "r²SCAN relaxation in our DFT code, 128 runs (165 atoms): 114 to 1,464 s each on 16 vCPUs (AMD EPYC, Intel Xeon).", "HSE06 single point in our DFT code, 4 runs (165 atoms): 517 to 882 s each on 16 vCPUs (AMD EPYC)."]}